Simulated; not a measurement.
{"formula": "CsBi2", "space_group": "Fd-3m", "property": "relaxed structure and ground state", "method": {"name": "LAK", "program": "VASP 6.6.1", "in_general": "The crystal is relaxed with density functional theory in VASP, a plane-wave PAW code, using LAK, a meta-GGA functional, with spin. DFT starts from a learned potential's guess (PET-MAD or PET-OMat) where that lies near the starting structure, and from the starting structure too where the guess goes far. A few collinear magnetic orders are tried wherever a moment survives, and the relaxation keeps the starting symmetry unless such an order lowers it. All this is at 0 K, for perfectly ordered crystals, without zero-point energy, spin–orbit coupling, a Hubbard U or long-range dispersion forces. VASP gives the energies, forces and stresses, and our own optimiser moves the atoms and the cell, with the stress corrected for the finite cutoff."}, "structure": {"origin_choice": 2, "cell": {"a": 10.042}, "sites": [["Cs", "8a", 0.125, 0.125, 0.125], ["Bi", "16d", 0.5, 0.5, 0.5]], "relaxed_in": "LAK", "starting_structure": "a calculated one from the Materials Project", "before_relaxation": {"space_group": "Fd-3m", "origin_choice": 2, "cell": {"a": 9.759}, "sites": [["Cs", "8a", 0.125, 0.125, 0.125], ["Bi", "16d", 0.5, 0.5, 0.5]]}}, "values": {"volume_Å3_per_atom": 42.19, "density_g_per_cm3": 7.23, "formation_energy_eV_per_atom": -0.321, "band_gap_eV": 0.0, "magnetic_order": "none"}, "notes_on_the_results": {"notes": ["Relaxed CsBi₂: space group Fd-3m, 6 atoms in the primitive cell, 42.19 Å³ per atom, 7.23 g/cm³", "Neighbours: Cs has 12 Bi at 4.16 Å and 4 Cs at 4.35 Å. Bi has 6 Bi at 3.55 Å and 6 Cs at 4.16 Å.", "Formation energy: −0.321 eV per atom, from bcc Cs (space group Im-3m) and rhombohedral Bi (space group R-3m).", "The final k-mesh (8×8×8) was chosen by PBEsol single points in another DFT code, our DFT code, as the coarsest of those tried that came within 3 meV per atom and 0.03 GPa of a run with 24,389 points. A metal's energy can swing from one mesh to the next, so the next finer ones needn't come as near.", "Magnetism: no moments survive from a start with parallel spins.", "Band gap (LAK): none, so it is a metal. The density of states at the Fermi level, averaged over about 0.1 eV, is 0.47 per eV per atom. It comes from the bands on a denser k-mesh, of about 3,000 points, which leaves it uncertain by about 5%."]}, "run_times": {"this_calculation": ["The learned potential PET-OMat, finite-difference Hessian to precondition DFT's relaxation, 2 runs (6 atoms): 10 s each on 4 vCPUs.", "Our DFT code, PBEsol single point, 5 runs (6 atoms): from 4 s (6×6×6 k-mesh) to 1.9 min (29×29×29 k-mesh) on 4 vCPUs (Intel Xeon), summing to 2.3 min."]}}